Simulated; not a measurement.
{"formula": "YTe3", "space_group": "Cmcm", "property": "the elastic constants, and the bulk, shear and Young's moduli, in a hybrid", "method": {"name": "small strains in a hybrid, starting from the crystal as relaxed in r²SCANh", "program": "dft", "run_in": "r²SCANh", "as_run": ["The DFT code strained the relaxed crystal in r²SCANh. Its stresses are corrected for a coarse k-mesh by runs of r²SCAN. r²SCAN has next to no gap there, so a second coarse mesh checks that correction. With unscreened exchange a metal's shear constants may be further off."], "by_quantity": ["bulk modulus: r²SCANh, Hill's mean"], "in_general": "The crystal is strained slightly along each independent direction, in the hybrid that relaxed it and its own magnetic order. Each cell's atoms are relaxed on a coarse k-mesh, and r²SCAN's change of stress on a fine one corrects for that, except in a magnetic or correlated insulator, or where a strain nearly closes r²SCAN's gap. The moduli are Hill's means at 0 K. The DFT code relaxes the crystal and each strained cell's atoms, and gives the stresses. Our own scripts combine them and fit the constants.", "caveats": ["Those differ slightly, which adds to the error of any difference between the runs, and can by itself fail a check."]}, "caution": "Some of these results are doubtful; see the notes after them.", "values": {"bulk_modulus_in_GPa": 38, "shear_modulus_in_GPa": 21, "Young's_modulus_in_GPa": 52}, "structure": {"cell": {"a": 4.312, "b": 26.203, "c": 4.335}, "sites": [["Y", "4c", 0, 0.1714, 0.25], ["Te", "4c", 0, 0.2934, 0.25], ["Te", "4c", 0, 0.5751, 0.25], ["Te", "4c", 0, 0.9247, 0.25]], "relaxed_in": "r²SCANh", "starting_structure": "a calculated one from the Materials Project"}, "notes_on_the_results": {"notes": ["The DFT code strained the relaxed crystal in r²SCANh. Its stresses are corrected for a coarse k-mesh by runs of r²SCAN. r²SCAN has next to no gap there, so a second coarse mesh checks that correction. With unscreened exchange a metal's shear constants may be further off.", "Elastic constants in GPa (atoms relaxed under strains of about 2%, x along a and y in the plane of a and b): C₁₁ = 106, C₁₂ = 7.4, C₁₃ = 66.4, C₂₂ = 39.9, C₂₃ = 7.4, C₃₃ = 107, C₄₄ = 10.7, C₅₅ = 42.7, C₆₆ = 10.9.", "A polycrystal, by Hill's mean: bulk modulus 38.3 GPa, shear modulus 20.5 GPa, Young's modulus 52.2 GPa, Poisson's ratio 0.27. The crystal is so anisotropic that the mean is only a rough guide, since Reuss's and Voigt's bounds put the bulk modulus between 30.4 and 46.1 GPa and the shear modulus between 16.7 and 24.3 GPa.", "A strain moves atoms by up to 0.10 Å, so a constant may depend on the strain's size.", "With 100 k-points on the coarse mesh in place of 72, the bulk and shear moduli are 38.2 and 21.5 GPa, and single strains' stiffnesses move by up to 23%.", "Held at r²SCANh's lattice and not its own, and with its atoms relaxed, r²SCAN gives a bulk modulus of 39.1 GPa and a shear modulus of 20.6 GPa."], "on_the_method": {"caveats": ["With 100 k-points on the coarse mesh in place of 72, the bulk and shear moduli are 38.2 and 21.5 GPa, and single strains' stiffnesses move by up to 23%."]}}, "run_times": {"this_calculation": ["r²SCAN relaxation in a fixed cell for the elastic constants, 7 runs (8 atoms, 16×16×16 k-mesh): from 4.5 min (3 steps) to 15 min (6 steps) on 16 vCPUs, summing to 53 min.", "r²SCANh relaxation in a fixed cell for the elastic constants, 6 runs (8 atoms, 72 k-points): from 6.7 min to 18 min (both of those: 3 steps) on 16 vCPUs, summing to 74 min.", "r²SCAN single point for the elastic constants, 12 runs (8 atoms): from 12 s (72 k-points) to 16 s (100 k-points) on 4 vCPUs (Intel Xeon), summing to 2.7 min.", "r²SCAN single point for the elastic constants, 6 runs (8 atoms, 16×16×16 k-mesh): 44 s to 2.2 min each on 16 vCPUs, summing to 8.8 min.", "r²SCANh single point for the elastic constants, 6 runs (8 atoms, 100 k-points): 2.1 to 5.2 min each on 16 vCPUs, summing to 21 min.", "Together these used 42 vCPU-hours."]}}